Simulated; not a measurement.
{"material": "Zr(0001) on TiB(210) (FeB structure)", "family": "metal films on borides", "design": {"metal": "Zr(0001)", "substrate": "TiB(210)"}, "interface": "Zr(0001) on TiB(210) (FeB structure)", "metal_structure": "hcp", "model": "A clean film on a clean face, at 0 K. It is strained to a common cell with at least six of its atoms to a layer, and never to a smaller one or a multiple of that, even where the two lattices match, so it usually meets the face at many different sites. The work of adhesion is the work to part them, or twice the metal's surface energy if that is less. The contact angle follows from it by the Young–Dupré equation.", "method": "r²SCAN+rVV10 with PAW at 450 eV, in the DFT code. The learned potential PET-MAD searched for the face's reconstruction and the film's placing, and DFT relaxed the lowest that it found, with the ceramic's lower half held and the film's outer layers rigid. There is no dipole correction. Each material's crystal and surface energy, and an insulator's band edges, were calculated once beforehand, and aren't among this design's timed runs.", "check_against_measurements": {"summary": "The work of adhesion was compared with published wetting, mostly read at second hand (Samsonov 1973, Passerone 2006 and 2007, and others). Nearly all is of liquid drops, whose works were divided by 0.78, the median ratio of the liquids' measured tensions to the calculated surface energies. On 18 pairs, changes were 1.21 J/m² off, against 1.36 for predicting none. All 18 were calculated to wet fully, though 13 were measured at over 90°, perhaps on oxidised faces. Each value is then twice the metal's surface energy, whatever the substrate. With one disputed pair, Cu on TiB₂, the method is no better than predicting no change. The height is unchecked. Those pairs are all on TiB₂, ZrB₂ and HfB₂, so the other borides are unchecked, as are films of Sb, Bi and compounds.", "properties": {"work of adhesion": {"bar": "missed, with an error in a change of 1.21 J/m² where at most 0.45 was allowed, and 55% of signs right where 80% were needed", "least_change_taken_as_resolved": "1.3 J/m²"}}}, "work_of_adhesion_J_per_m2": 3.89, "work_to_part_J_per_m2": 3.89, "work_to_part_before_sides_relax_J_per_m2": 4.35, "work_to_part_by_PET_MAD_J_per_m2": 3.58, "given_back_as_sides_relax_J_per_m2": {"film": 0.32, "ceramic": 0.14}, "contact_angle_degrees": 6, "metal_surface_energy_J_per_m2": 1.95, "ceramic_surface_energy_mean_of_both_faces_J_per_m2": 3.15, "first_layer_above_highest_ceramic_atom_angstrom": 1.95, "first_layer_to_nearest_ceramic_atom": {"Zr–B": {"least_angstrom": 2.25, "mean_angstrom": 2.6, "film_atoms": 9, "film_atoms_near_the_least": 7, "near_means_within_angstrom": 0.35}, "Zr–Ti": {"least_angstrom": 2.76, "mean_angstrom": 2.89, "film_atoms": 9, "film_atoms_near_the_least": 8, "near_means_within_angstrom": 0.35}}, "in_the_top_angstrom_of_a_cell_of_the_bare_face": "4 B and 4 Ti", "area_angstrom2": 78.4, "film_principal_strains": [0.0252, -0.0619], "angle_as_laid_between_film_shortest_in_plane_bond_and_face_shortest_repeat_degrees": 0.0, "k_mesh": [3, 3, 1], "crystals": ["TiB is indexed in Pnma, with a = 6.091 Å, b = 3.044 Å, c = 4.550 Å, as DFT relaxed it. It started from the Crystallography Open Database's entry 9008946, which PET-MAD relaxed first."], "structure_relaxed_by_PET_MAD": {"cell_angstrom": [[0.0, -9.1, 0.0], [8.612, -4.55, 0.0], [0.0, 0.0, 28.115]], "elements": ["B", "B", "B", "B", "Ti", "Ti", "Ti", "Ti", "Ti", "Ti", "Ti", "Ti", "B", "B", "B", "B", "B", "B", "B", "B", "Ti", "Ti", "Ti", "Ti", "Ti", "Ti", "Ti", "Ti", "B", "B", "B", "B", "B", "B", "B", "B", "Ti", "Ti", "Ti", "Ti", "Ti", "Ti", "Ti", "Ti", "B", "B", "B", "B", "B", "B", "B", "B", "Ti", "Ti", "Ti", "Ti", "Ti", "Ti", "Ti", "Ti", "B", "B", "B", "B", "Zr", "Zr", "Zr", "Zr", "Zr", "Zr", "Zr", "Zr", "Zr", "Zr", "Zr", "Zr", "Zr", "Zr", "Zr", "Zr", "Zr", "Zr", "Zr", "Zr", "Zr", "Zr", "Zr", "Zr", "Zr", "Zr", "Zr", "Zr", "Zr", "Zr", "Zr", "Zr", "Zr", "Zr", "Zr", "Zr"], "positions_angstrom": [[6.093, -7.316, 5.5], [6.093, -11.866, 5.5], [1.787, -8.608, 5.5], [1.787, -4.058, 5.5], [4.084, -8.53, 5.612], [4.084, -3.98, 5.612], [8.39, -7.394, 5.612], [8.39, -11.944, 5.612], [6.656, -5.115, 6.034], [6.656, -9.665, 6.034], [2.35, -6.26, 6.034], [2.35, -1.71, 6.034], [4.745, -6.395, 6.2], [4.745, -10.944, 6.2], [0.439, -4.98, 6.2], [0.439, -0.43, 6.2], [3.895, -7.274, 7.527], [3.895, -2.724, 7.527], [8.202, -8.651, 7.527], [8.202, -13.201, 7.527], [1.931, -8.539, 7.739], [1.931, -3.989, 7.739], [6.238, -7.386, 7.739], [6.238, -11.936, 7.739], [4.535, -5.107, 8.168], [4.535, -9.657, 8.168], [0.228, -6.268, 8.168], [0.228, -1.718, 8.168], [6.87, -5.004, 8.35], [6.87, -9.554, 8.35], [2.564, -6.37, 8.35], [2.564, -1.82, 8.35], [1.757, -7.28, 9.699], [1.745, -2.726, 9.683], [6.074, -8.646, 9.709], [6.061, -4.089, 9.712], [8.4, -8.545, 9.905], [8.391, -13.079, 9.882], [4.1, -7.38, 9.883], [4.092, -2.826, 9.888], [2.386, -5.111, 10.303], [2.398, -9.644, 10.24], [6.684, -6.257, 10.358], [6.713, -10.814, 10.38], [4.732, -4.987, 10.532], [4.758, -9.541, 10.531], [0.432, -6.376, 10.538], [0.403, -1.82, 10.496], [3.931, -8.652, 11.905], [3.862, -4.082, 11.86], [8.204, -7.256, 11.9], [8.227, -11.84, 11.902], [6.324, -8.599, 12.042], [6.233, -3.967, 12.079], [1.951, -7.427, 12.032], [1.923, -2.791, 11.977], [0.328, -5.108, 12.472], [0.219, -0.55, 12.37], [4.512, -6.263, 12.424], [4.501, -10.84, 12.424], [6.805, -6.388, 12.696], [6.961, -10.88, 12.756], [2.578, -5.087, 12.556], [2.553, -9.632, 12.369], [11.804, -17.359, 14.446], [8.532, -16.043, 14.477], [14.631, -18.807, 14.843], [11.153, -14.238, 14.658], [8.419, -12.317, 14.408], [14.247, -15.6, 14.948], [11.085, -20.046, 14.839], [8.141, -18.639, 15.201], [13.861, -21.657, 14.636], [12.569, -18.764, 17.342], [9.786, -17.199, 17.288], [15.448, -20.401, 17.344], [12.377, -15.711, 17.415], [9.44, -14.17, 17.308], [15.359, -17.205, 17.405], [12.409, -21.782, 17.384], [9.572, -20.278, 17.472], [15.2, -23.284, 17.611], [11.295, -17.22, 20.046], [8.424, -15.704, 20.046], [14.166, -18.737, 20.046], [11.295, -14.187, 20.046], [8.424, -12.67, 20.046], [14.166, -15.704, 20.046], [11.295, -20.254, 20.046], [8.424, -18.737, 20.046], [14.166, -21.77, 20.046], [12.252, -18.737, 22.615], [9.381, -17.22, 22.615], [15.123, -20.254, 22.615], [12.252, -15.704, 22.615], [9.381, -14.187, 22.615], [15.123, -17.22, 22.615], [12.252, -21.77, 22.615], [9.381, -20.254, 22.615], [15.123, -23.287, 22.615]]}, "structure_relaxed_by_DFT": {"cell_angstrom": [[0.0, -9.1, 0.0], [8.612, -4.55, 0.0], [0.0, 0.0, 28.115]], "elements": ["B", "B", "B", "B", "Ti", "Ti", "Ti", "Ti", "Ti", "Ti", "Ti", "Ti", "B", "B", "B", "B", "B", "B", "B", "B", "Ti", "Ti", "Ti", "Ti", "Ti", "Ti", "Ti", "Ti", "B", "B", "B", "B", "B", "B", "B", "B", "Ti", "Ti", "Ti", "Ti", "Ti", "Ti", "Ti", "Ti", "B", "B", "B", "B", "B", "B", "B", "B", "Ti", "Ti", "Ti", "Ti", "Ti", "Ti", "Ti", "Ti", "B", "B", "B", "B", "Zr", "Zr", "Zr", "Zr", "Zr", "Zr", "Zr", "Zr", "Zr", "Zr", "Zr", "Zr", "Zr", "Zr", "Zr", "Zr", "Zr", "Zr", "Zr", "Zr", "Zr", "Zr", "Zr", "Zr", "Zr", "Zr", "Zr", "Zr", "Zr", "Zr", "Zr", "Zr", "Zr", "Zr", "Zr", "Zr"], "positions_angstrom": [[6.093, -7.316, 5.5], [6.093, -11.866, 5.5], [1.787, -8.608, 5.5], [1.787, -4.058, 5.5], [4.084, -8.53, 5.612], [4.084, -3.98, 5.612], [8.39, -7.394, 5.612], [8.39, -11.944, 5.612], [6.656, -5.115, 6.034], [6.656, -9.665, 6.034], [2.35, -6.26, 6.034], [2.35, -1.71, 6.034], [4.745, -6.395, 6.2], [4.745, -10.944, 6.2], [0.439, -4.98, 6.2], [0.439, -0.43, 6.2], [3.895, -7.274, 7.527], [3.895, -2.724, 7.527], [8.202, -8.651, 7.527], [8.202, -13.201, 7.527], [1.931, -8.539, 7.739], [1.931, -3.989, 7.739], [6.238, -7.386, 7.739], [6.238, -11.936, 7.739], [4.535, -5.107, 8.168], [4.535, -9.657, 8.168], [0.228, -6.268, 8.168], [0.228, -1.718, 8.168], [6.87, -5.004, 8.35], [6.87, -9.554, 8.35], [2.564, -6.37, 8.35], [2.564, -1.82, 8.35], [1.739, -7.273, 9.695], [1.729, -2.728, 9.678], [6.058, -8.645, 9.71], [6.047, -4.096, 9.704], [8.375, -8.541, 9.904], [8.359, -13.082, 9.879], [4.074, -7.387, 9.885], [4.066, -2.837, 9.893], [2.362, -5.111, 10.318], [2.375, -9.637, 10.237], [6.663, -6.27, 10.356], [6.683, -10.823, 10.389], [4.711, -4.986, 10.519], [4.729, -9.542, 10.526], [0.416, -6.38, 10.535], [0.388, -1.826, 10.49], [3.901, -8.667, 11.924], [3.848, -4.101, 11.868], [8.188, -7.261, 11.908], [8.215, -11.841, 11.904], [6.28, -8.607, 12.026], [6.228, -3.976, 12.04], [1.943, -7.425, 12.028], [1.907, -2.815, 11.96], [0.302, -5.099, 12.469], [0.227, -0.546, 12.354], [4.506, -6.279, 12.39], [4.506, -10.85, 12.4], [6.782, -6.376, 12.694], [6.937, -10.899, 12.736], [2.559, -5.106, 12.566], [2.51, -9.673, 12.348], [11.756, -17.287, 14.425], [8.53, -15.972, 14.483], [14.571, -18.746, 14.762], [11.231, -14.17, 14.597], [8.45, -12.332, 14.418], [14.244, -15.541, 14.921], [11.071, -19.99, 14.799], [8.171, -18.643, 15.177], [13.901, -21.608, 14.604], [12.607, -18.702, 17.268], [9.842, -17.175, 17.232], [15.509, -20.311, 17.301], [12.426, -15.684, 17.366], [9.547, -14.162, 17.286], [15.451, -17.155, 17.314], [12.469, -21.742, 17.304], [9.616, -20.273, 17.41], [15.21, -23.236, 17.523], [11.292, -17.203, 19.985], [8.421, -15.686, 19.985], [14.163, -18.72, 19.985], [11.292, -14.17, 19.985], [8.421, -12.653, 19.985], [14.163, -15.686, 19.985], [11.292, -20.236, 19.985], [8.421, -18.72, 19.985], [14.163, -21.753, 19.985], [12.249, -18.72, 22.554], [9.378, -17.203, 22.554], [15.12, -20.236, 22.554], [12.249, -15.686, 22.554], [9.378, -14.17, 22.554], [15.12, -17.203, 22.554], [12.249, -21.753, 22.554], [9.378, -20.236, 22.554], [15.12, -23.27, 22.554]]}, "run_times": ["search of a film's placings with PET-MAD (100 atoms): 70 s on 16 vCPUs (AMD EPYC).", "r²SCAN+rVV10 relaxation of a slab, 5 runs (36 to 100 atoms): 46 to 232 s each on 16 vCPUs (AMD EPYC)."]}